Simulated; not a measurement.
{"material": "amorphous Fe₅₀Ni₃₃P₁₇", "nominal_atomic_percent": {"Fe": 50.0, "Ni": 33.0, "P": 17.0}, "how_its_cells_were_made": "The learned potential PET-OMat-S 1.0 cooled 4 melts of about 100 atoms (starting temperature 1700 K) at 18 to 19 K/ps, with its pressure corrected to DFT's, to 45% of their starting temperature, and then to 300 K in a few ps. VASP, in r²SCAN at one k-point, with collinear spin from a ferromagnetic start, then relaxed each glass's atoms and volume at 0 K. So fast a quench leaves more disorder than a real glass has, and the composition may really crystallise or unmix.", "cell": "Number 2 of 4. One cell's values scatter about the glass's.", "atoms_in_the_cell": {"Fe": 52, "Ni": 34, "P": 18}, "structure": {"method": "A learned potential's quench, relaxed in r²SCAN by VASP.", "cubic_cell_side_angstrom": 10.597, "positions_angstrom": {"Fe": [[3.4, 9.05, 10.26], [8.29, 5.09, 4.16], [0.31, 2.23, 5.65], [6.27, 3.39, 4.2], [3.89, 2.78, 4.03], [1.23, 8.41, 2.37], [3.4, 9.64, 5.46], [7.3, 4.49, 6.36], [5.64, 1.93, 2.28], [9.93, 4.46, 5.94], [7.87, 0.63, 8.36], [4.08, 0.42, 3.46], [7.84, 7.96, 1.1], [7.86, 7.62, 3.66], [2.97, 6.43, 2.68], [8.81, 6.7, 6.09], [0.96, 5.93, 6.79], [5.73, 6.89, 9.27], [7.21, 10.2, 0.07], [3.67, 8.79, 2.49], [7.98, 1.24, 2.44], [2.92, 0.89, 9.8], [4.81, 0.23, 0.77], [2.58, 3.57, 6.13], [10.18, 7.4, 0.23], [1.88, 7.69, 4.63], [8.6, 0.58, 5.84], [9.13, 5.05, 8.12], [4.72, 4.37, 1.81], [4.75, 4.75, 9.8], [0.77, 10.33, 6.0], [8.8, 5.62, 1.8], [7.55, 8.77, 5.96], [0.51, 1.47, 9.81], [6.67, 3.49, 8.6], [10.02, 0.84, 3.82], [1.43, 2.39, 3.39], [9.56, 3.11, 1.78], [4.39, 1.31, 6.16], [0.49, 3.54, 7.94], [5.61, 8.45, 0.48], [2.54, 5.02, 0.2], [3.35, 6.92, 8.78], [9.33, 9.72, 1.77], [6.33, 9.86, 2.41], [6.29, 0.88, 4.52], [0.35, 1.0, 1.63], [4.31, 5.11, 4.28], [0.67, 5.64, 1.95], [9.46, 9.54, 9.71], [10.38, 6.38, 4.21], [6.66, 2.09, 6.63]], "Ni": [[6.49, 5.88, 0.84], [4.18, 2.83, 8.2], [9.86, 7.4, 8.29], [1.72, 4.92, 4.37], [5.62, 9.09, 4.59], [3.25, 2.09, 1.52], [1.19, 10.11, 8.43], [5.52, 0.99, 8.97], [6.01, 10.31, 6.87], [2.13, 1.5, 7.42], [6.22, 6.58, 5.18], [7.23, 3.72, 1.97], [1.99, 7.28, 0.47], [2.14, 8.29, 7.1], [4.99, 8.01, 6.98], [10.18, 1.13, 7.69], [10.05, 8.96, 4.26], [2.72, 4.74, 8.2], [1.04, 9.66, 0.25], [3.69, 10.13, 7.88], [7.05, 2.09, 0.1], [3.24, 6.23, 6.2], [0.93, 5.92, 9.18], [1.19, 3.22, 0.84], [7.46, 8.58, 8.49], [4.23, 6.65, 0.66], [5.13, 5.35, 7.41], [9.46, 9.46, 7.24], [1.63, 10.29, 3.65], [8.17, 6.46, 9.77], [9.05, 2.75, 9.32], [5.56, 7.35, 2.7], [10.04, 4.72, 10.49], [8.53, 2.7, 4.71]], "P": [[0.13, 8.0, 6.13], [4.89, 2.54, 10.54], [8.06, 9.96, 3.95], [4.98, 3.61, 6.14], [9.04, 1.04, 0.28], [2.57, 4.1, 2.44], [6.44, 5.45, 3.08], [9.78, 7.56, 2.43], [2.56, 10.57, 1.56], [5.44, 9.37, 8.96], [7.86, 4.32, 10.49], [8.8, 2.77, 7.08], [4.19, 7.45, 4.61], [2.17, 3.01, 9.4], [2.36, 1.23, 5.14], [10.34, 3.89, 3.8], [1.22, 8.12, 9.19], [6.96, 6.65, 7.36]]}}, "density": {"method": "The volume that VASP's r²SCAN gave after the learned potential's quench.", "known_error": "Against 31 measured amorphous metals it was 3% high on average, and its root-mean-square error in a change was 9%.", "g_per_cm3": 7.61}}